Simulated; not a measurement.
{"formula": "Ca2W3O8", "space_group": "Cm", "property": "surface energy and band edges", "of": {"face": "(1 0 1)", "terminations": ["Ca, with W3O8 at 0.38 Å beneath it as cut", "Ca, with W3O8 at 0.57 Å beneath it as cut"]}, "method": {"name": "r²SCAN+U (U = 3 eV on W) on a slab", "program": "dft"}, "notes": ["The cut breaks 7.5 Ca–O (2.25 to 2.70 Å), 7.5 W–O (1.99 to 2.19 Å) and 2.5 W–W (2.56 Å) bonds per nm², for the two new faces together.", "The slab's two sides differ, so its energy and stress are their means, and any pair of numbers is in the order of the terminations.", "With a U, the d or f electrons at a face may have several states, and no other was sought.", "The slab is bare and stoichiometric. A learned potential (PET-OMat) chose its cut.", "The values leave out spin–orbit coupling.", "The remaining notes are on the crystal's structure and ground state.", "A U works against bonds between atoms of Mo or W, and favours moments in their place. There are such bonds in this crystal, whose energy above the hull may therefore be much too high, unless the competing phases have them too.", "In our tests on oxides, the gap in r²SCAN with a U missed measured ones by 0.5 eV on average, and was about as often too wide as too narrow."], "caution": "Some of these results are doubtful; see the notes after them.", "structure": {"cell": {"a": 11.528, "b": 5.834, "c": 5.065, "beta": 105.64}, "sites": [["Ca", "2a", 0, 0, 0], ["Ca", "2a", 0.4416, 0, 0.3269], ["W", "2a", 0.714, 0, 0.0996], ["W", "4b", 0.2142, 0.2694, 0.6687], ["O", "2a", 0.1162, 0, 0.7185], ["O", "2a", 0.3082, 0, 0.5777], ["O", "2a", 0.5797, 0, 0.7378], ["O", "2a", 0.8195, 0, 0.5308], ["O", "4b", 0.117, 0.2771, 0.2647], ["O", "4b", 0.3333, 0.2698, 0.0352]], "relaxed_in": "r²SCAN+U (U = 3 eV on W)", "starting_structure": "a calculated one from the Open Quantum Materials Database", "slab": {"atoms": 117, "thickness_A": 18.4, "surface_cell": {"a": 5.83, "b": 13.78, "gamma": 90.0}}}, "values": {"mean_surface_energy_J_per_m2": null, "ionisation_energy_eV": null, "electron_affinity_eV": null}, "ground_state": {"method": "r²SCAN+U", "program": "dft", "energy_above_hull_meV_per_atom": 170, "magnetic_order": "none"}, "notes_on_the_results": {"notes": ["Those differ slightly, which adds to the error of any difference between the runs, and can by itself fail a check.", "As cut, the slab has an electric field inside, from a polar cut or from charge that passes between its sides, and it wasn't relaxed. Another termination of this face needn't have one. Such a field tilts a slab's levels, and makes its energy depend on its thickness. So its figures are unreliable, and none is given as a value.", "The remaining notes are on the crystal's structure and ground state.", "The lowest calculated mixture of competing phases rests on the fitted energy of W, with which that metal's compounds are usually off by 0.1 eV for each of its atoms, and seldom by over 0.3. Alloys and other metal-rich compounds of W are left out in r²SCAN+U, and one of them might lower the mixture."], "on_the_method": {"known_error": "None applies, since it gives no value."}}, "run_times": {"this_property": ["The learned potential PET-OMat, first guess at the structure, which DFT may not use (13 atoms): 9 s on 4 vCPUs (AMD EPYC).", "The learned potential PET-OMat, screening and relaxations of candidate slabs, 6 runs (at most 128 atoms): from 84 s (1 face) to 14 min (16 faces) on 16 vCPUs, summing to 30 min.", "r²SCAN+U single point, 21 runs: from 8 s (26 atoms, 42 k-points) to 8.2 min (117 atoms, 40 k-points, cell with vacuum) on 16 vCPUs, summing to 51 min.", "r²SCAN+U single point, 5 runs (13 atoms): from 11 s (96 k-points) to 25 s (136 k-points) on 4 vCPUs (AMD EPYC), summing to 80 s.", "r²SCAN+U single point (117 atoms, 40 k-points, cell with vacuum): 27 min on 32 vCPUs (AMD EPYC).", "r²SCAN+U relaxation in a fixed cell, 4 runs (3 k-points, cell with vacuum): from 2.1 min (104 atoms, 11 steps) to 3.6 min (156 atoms, 11 steps) on 16 vCPUs (AMD EPYC), summing to 13 min.", "r²SCAN+U single point with band energies, 2 runs (156 atoms, 8 k-points, bands at 17 k-points, cell with vacuum): 6.4 to 7.2 min each on 16 vCPUs (AMD EPYC).", "r²SCAN+U single point with band energies, 2 runs (13 atoms, bands at 1 k-point): 7 s (48 k-points) and 8 s (60 k-points) on 4 vCPUs (AMD EPYC).", "HSE06 single point with band energies (13 atoms, 60 k-points, bands at 5 k-points): 21 s on 16 vCPUs (AMD EPYC).", "HSE06 single point, 2 runs (104 atoms, 2 k-points, cell with vacuum): 1.9 to 2.3 min each on 16 vCPUs (AMD EPYC).", "Together these used 44 vCPU-hours.", "These runs were for 8 cuts of its faces together."]}}